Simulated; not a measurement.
{"formula": "La6Ge2Te3Se", "space_group": "C2/m", "property": "orbital make-up of the electronic states", "method": {"name": "r²SCAN+rVV10, with Löwdin's projections of the states", "program": "our DFT code", "known_error": "In our tests on 61 crystals, our DFT code and VASP agreed within 0.05 eV on a centre and 1 point on a share nine times in ten, but another choice of orbitals often changes a share by 10 to 60% of itself, and typically moves a centre by 0.1 eV, or by 0.3 for an early metal's d and 0.7 for a metal's p."}, "notes": ["Our DFT code projects the states on free atoms' orbitals, made orthogonal by Löwdin's method, and our own script averages over energy, so counts and shares are approximate.", "A shell's centre is the mean energy of the middle 80% of its filled states, over all its element's atoms, and its marks are the means around their 10% and 90% points. Its count includes its share of the bonds, so a formally empty shell has one too.", "Energies are from the Fermi level, and states are counted down to −12 eV, or −17 for La 5d, Ge 4s, Ge 4p, Te 5s, Te 5p and Se 4p. A shell may have gaps between its marks, so its centre is a mean and needn't be a level. Weight in a distant band can pull a mark far out, and the centre too.", "Densities of states are of both spins, and are converged to about 5%, except beside narrow peaks and in dips. Those at the Fermi level are averaged over about 0.1 eV, so beside a steep edge they take in its tail.", "The rest of the states lies in shells that aren't named, such as most elements' outer s, or in no orbital, as between the atoms. Most metals' empty p shells aren't projected on, so their neighbours' counts and shares take in part of that weight.", "The d shell of La is wide enough to take in part of the neighbours' states, so its weight in the filled states and at the Fermi level can be too high.", "The f shell of La is empty in the free atom, so its count is mixed in from other states, and its weight in the filled states and at the Fermi level depends much on the projection.", "These states are calculated without spin–orbit coupling, which would split Se 4p and Te 5p."], "values": {"filled_shells": {"La 5d": {"electrons_per_atom": 2.0, "centre_eV": -2.67, "lower_mark_eV": null, "upper_mark_eV": -0.6}, "La 4f": {"electrons_per_atom": 0.2, "centre_eV": -1.99, "lower_mark_eV": -4.7, "upper_mark_eV": -0.3}, "Ge 4s": {"electrons_per_atom": 1.3, "centre_eV": -7.65, "lower_mark_eV": -7.8, "upper_mark_eV": -7.2}, "Ge 4p": {"electrons_per_atom": 3.0, "centre_eV": -1.38, "lower_mark_eV": -2.1, "upper_mark_eV": -1.0}, "Te 5s": {"electrons_per_atom": 1.6, "centre_eV": -11.84, "lower_mark_eV": -12.0, "upper_mark_eV": -11.7}, "Te 5p": {"electrons_per_atom": 4.4, "centre_eV": -3.56, "lower_mark_eV": -4.4, "upper_mark_eV": -2.7}, "Se 4p": {"electrons_per_atom": 4.5, "centre_eV": -4.24, "lower_mark_eV": -4.8, "upper_mark_eV": -3.4}}, "states_at_the_fermi_level_per_eV_per_atom": 0.37, "mean_states_per_eV_per_atom_in_ranges_from_the_fermi_level": {"−1.5 to 0 eV": 0.58, "−0.3 to 0 eV": 0.31, "0 to 0.3 eV": 0.41, "0 to 1.5 eV": 0.89}, "shares_at_the_fermi_level_percent": {"La 5d": 75, "La 4f": 10, "Ge 4p": 5, "Te 5p": 4, "Se 4p": 1, "the rest": 4}, "states_at_the_fermi_level_per_eV_per_atom_of_its_element": {"La 5d": 0.55, "La 4f": 0.076, "Ge 4s": 0.001, "Ge 4p": 0.11, "Te 5s": 0.002, "Te 5p": 0.061, "Se 4p": 0.039}}, "structure": {"cell": {"a": 19.65, "b": 4.459, "c": 9.03, "beta": 104.49}, "sites": [["La", "4i", 0.1642, 0, 0.6008], ["La", "4i", 0.1724, 0, 0.069], ["La", "4i", 0.4923, 0, 0.2571], ["Ge", "4i", 0.3348, 0, 0.1702], ["Te", "2a", 0, 0, 0], ["Te", "4i", 0.3353, 0, 0.6664], ["Se", "2c", 0, 0, 0.5]], "relaxed_in": "r²SCAN+rVV10", "starting_structure": "a calculated one from the Alexandria database"}, "ground_state": {"method": "r²SCAN+rVV10", "program": "our DFT code", "energy_above_hull_meV_per_atom": 9, "magnetic_order": "none"}, "notes_on_the_results": {"notes": ["Part of La 5d lies far down, among the s bands, which pull its lower mark down to −7.7 eV, so that isn't given as a value.", "Within 1.5 eV of the Fermi level the density of states, per eV and atom and averaged over about 0.1 eV, is highest (3.18) at the upper end of that range. Within 1.5 eV of the Fermi level it is lowest (0.081) at −0.75 eV."]}, "run_times": {"this_property": ["Our DFT code, r²SCAN+rVV10 single point with density of states (12 atoms, 256 k-points, 1,800-point k-mesh for the density of states): 2.2 min on 16 vCPUs (AMD EPYC)."]}}